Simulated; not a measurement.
{"formula": "Gd2Be2GeO7", "space_group": "P-42_1m", "property": "band gap", "method": {"name": "HSE06, without phonons or spin–orbit coupling", "program": "dft"}, "notes": ["HSE06 with spin–orbit coupling isn't set up here for magnets.", "The remaining notes are on the crystal's structure and ground state.", "r²SCAN can choose the wrong magnetic order, or give one to a crystal that really has none."], "caution": "The crystal's structure or ground state is in some doubt; see the notes after the results.", "structure": {"cell": {"a": 7.464, "c": 4.826}, "sites": [["Gd", "4e", 0.1588, 0.6588, 0.4957], ["Be", "4e", 0.3653, 0.8653, 0.0451], ["Ge", "2a", 0, 0, 0], ["O", "2c", 0, 0.5, 0.8203], ["O", "4e", 0.3577, 0.8577, 0.7181], ["O", "8f", 0.08, 0.1719, 0.7889]], "relaxed_in": "r²SCAN", "starting_structure": "a measured one from the Crystallography Open Database"}, "values": {"band_gap_eV": 6.31, "gap_type": "indirect, but nearly direct", "valence_top_at": "R", "conduction_bottom_at": "Γ", "least_direct_gap_eV": 6.33, "least_direct_gap_at": "Γ", "band_gap_with_spin_orbit_eV": null}, "ground_state": {"method": "r²SCAN", "program": "dft", "energy_above_hull_meV_per_atom": 0, "band_gap_eV": 4.95, "magnetic_order": "antiferromagnetic", "kind_of_order_is_decided_in_this_method": false}, "notes_on_the_results": {"notes": ["The remaining notes are on the crystal's structure and ground state.", "The magnetic order is undecided, since the lowest states are too close to rank with confidence."], "on_the_method": {"known_error": "In our tests on 19 crystals other than halides to which it gave over 6 eV, HSE06 missed the measured gap, mostly an edge of absorption, by 0.65 eV on average, and was usually too narrow."}}, "run_times": {"this_property": ["HSE06 single point with band energies (24 atoms, 36 k-points, bands at 6 k-points, spin-polarised): 2.1 min on 16 vCPUs (AMD EPYC)."]}}